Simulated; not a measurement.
{"formula": "AgCuFeF6", "space_group": "C2/c", "property": "infrared spectrum", "method": {"name": "r²SCAN+U (U = 2.5 eV on Fe), from the harmonic vibrations at Γ and the Born charges, with those charges from Berry phases, and with the electronic permittivity in HSE06", "program": "dft", "known_error": "In our tests of r²SCAN on 200 measured infrared and Raman lines of 41 crystals, half of the frequencies were within 1.6% and nine in ten within 7%, soft ones worst, but no intensity was compared with a measurement; none of those tests was on a magnet."}, "notes": ["In our tests HSE06's electronic permittivity was 5% below the measured one in MnO, and 7 to 25% below PBEsol+U's in four oxides.", "By symmetry, the optical modes are 11Ag + 13Bg, seen in Raman spectra alone; and 13Au + 14Bu, seen in infrared spectra alone.", "Only a few kinds of bond are examined in naming a mode's motion, so it may also stretch others.", "The lines are at their harmonic, transverse frequencies. Stability away from Γ wasn't calculated. Intensities are areas, averaged over directions and for a mole of the formula as it's written. A relative one has the largest as 100, and is null where symmetry forbids the line. Brackets give the direction of the field that is absorbed. Only the main shares of the kinetic energy are given.", "The remaining notes are on the crystal's structure and ground state.", "r²SCAN+U can choose the wrong magnetic order, or give one to a crystal that really has none."], "caution": "The crystal's structure or ground state is in some doubt; see the notes after the results.", "structure": {"cell": {"a": 5.482, "b": 8.914, "c": 10.154, "beta": 91.49}, "sites": [["Ag", "4a", 0, 0, 0], ["Cu", "4e", 0, 0.3313, 0.25], ["Fe", "4e", 0, 0.6687, 0.25], ["F", "8f", 0.1275, 0.4955, 0.3538], ["F", "8f", 0.1527, 0.192, 0.8663], ["F", "8f", 0.1896, 0.181, 0.3444]], "relaxed_in": "r²SCAN+U (U = 2.5 eV on Fe)", "starting_structure": "a calculated one from the Alexandria database"}, "values": {"infrared_active_lines": 27, "strongest_line_cm-1": 403, "its_intensity_km_per_mol": 494, "total_intensity_km_per_mol": 2197, "highest_polar_longitudinal_frequency_cm-1": 577, "lines": [{"frequency_cm-1": 48, "symmetry": "Bg", "relative_intensity": null, "raman_active": true, "kinetic_energy": "F 47%, Cu 30%, Fe 23%"}, {"frequency_cm-1": 51, "symmetry": "Ag", "relative_intensity": null, "raman_active": true, "kinetic_energy": "F 50%, Cu 28%, Fe 22%"}, {"frequency_cm-1": 69, "symmetry": "Bg", "relative_intensity": null, "raman_active": true, "kinetic_energy": "F 51%, Cu 35%"}, {"frequency_cm-1": 70, "symmetry": "Au (∥ b)", "relative_intensity": 0, "raman_active": false, "kinetic_energy": "Ag 97%"}, {"frequency_cm-1": 71, "symmetry": "Bu (⊥ b)", "relative_intensity": 5, "raman_active": false, "kinetic_energy": "F 64%, Ag 31%"}, {"frequency_cm-1": 74, "symmetry": "Bu (⊥ b)", "relative_intensity": 1, "raman_active": false, "kinetic_energy": "Ag 90%"}, {"frequency_cm-1": 90, "symmetry": "Au (∥ b)", "relative_intensity": 3, "raman_active": false, "kinetic_energy": "Ag 83%"}, {"frequency_cm-1": 91, "symmetry": "Bu (⊥ b)", "relative_intensity": 2, "raman_active": false, "kinetic_energy": "Ag 57%, F 26%"}, {"frequency_cm-1": 98, "symmetry": "Bu (⊥ b)", "relative_intensity": 0, "raman_active": false, "kinetic_energy": "F 33%, Ag 32%, Cu 28%"}, {"frequency_cm-1": 105, "symmetry": "Bg", "relative_intensity": null, "raman_active": true, "kinetic_energy": "F 65%, Cu 20%, Fe 16%"}, {"frequency_cm-1": 108, "symmetry": "Au (∥ b)", "relative_intensity": 2, "raman_active": false, "kinetic_energy": "Ag 75%, F 19%"}, {"frequency_cm-1": 122, "symmetry": "Au (∥ b)", "relative_intensity": 0, "raman_active": false, "kinetic_energy": "F 97%"}, {"frequency_cm-1": 131, "symmetry": "Ag", "relative_intensity": null, "raman_active": true, "kinetic_energy": "F 99%"}, {"frequency_cm-1": 131, "symmetry": "Bg", "relative_intensity": null, "raman_active": true, "kinetic_energy": "F 52%, Cu 30%, Fe 18%"}, {"frequency_cm-1": 136, "symmetry": "Bu (⊥ b)", "relative_intensity": 11, "raman_active": false, "kinetic_energy": "F 43%, Cu 38%"}, {"frequency_cm-1": 173, "symmetry": "Au (∥ b)", "relative_intensity": 7, "raman_active": false, "kinetic_energy": "F 90%"}, {"frequency_cm-1": 174, "symmetry": "Bu (⊥ b)", "relative_intensity": 31, "raman_active": false, "kinetic_energy": "F 72%, Cu 24%"}, {"frequency_cm-1": 177, "symmetry": "Bg", "relative_intensity": null, "raman_active": true, "kinetic_energy": "F 74%, Cu 24%"}, {"frequency_cm-1": 179, "symmetry": "Ag", "relative_intensity": null, "raman_active": true, "kinetic_energy": "F 92%"}, {"frequency_cm-1": 187, "symmetry": "Bg", "relative_intensity": null, "raman_active": true, "kinetic_energy": "F 80%, Fe 19%"}, {"frequency_cm-1": 187, "symmetry": "Bu (⊥ b)", "relative_intensity": 0, "raman_active": false, "kinetic_energy": "F 62%, Fe 21%"}, {"frequency_cm-1": 193, "symmetry": "Ag", "relative_intensity": null, "raman_active": true, "kinetic_energy": "F 100%"}, {"frequency_cm-1": 199, "symmetry": "Au (∥ b)", "relative_intensity": 0, "raman_active": false, "kinetic_energy": "F 87%"}, {"frequency_cm-1": 213, "symmetry": "Bu (⊥ b)", "relative_intensity": 9, "raman_active": false, "kinetic_energy": "F 59%, Fe 20%, Cu 18%"}, {"frequency_cm-1": 219, "symmetry": "Bg", "relative_intensity": null, "raman_active": true, "kinetic_energy": "F 60%, Cu 24%, Fe 16%"}, {"frequency_cm-1": 242, "symmetry": "Ag", "relative_intensity": null, "raman_active": true, "kinetic_energy": "F 89%"}, {"frequency_cm-1": 244, "symmetry": "Au (∥ b)", "relative_intensity": 9, "raman_active": false, "kinetic_energy": "F 79%, Fe 19%"}, {"frequency_cm-1": 258, "symmetry": "Ag", "relative_intensity": null, "raman_active": true, "kinetic_energy": "Cu 34%, Fe 33%, F 33%"}, {"frequency_cm-1": 266, "symmetry": "Au (∥ b)", "relative_intensity": 0, "raman_active": false, "kinetic_energy": "F 42%, Cu 29%, Fe 26%"}, {"frequency_cm-1": 270, "symmetry": "Bg", "relative_intensity": null, "raman_active": true, "kinetic_energy": "F 97%", "motion": "stretches Cu–F"}, {"frequency_cm-1": 272, "symmetry": "Bu (⊥ b)", "relative_intensity": 1, "raman_active": false, "kinetic_energy": "F 99%", "motion": "stretches Cu–F"}, {"frequency_cm-1": 275, "symmetry": "Bg", "relative_intensity": null, "raman_active": true, "kinetic_energy": "F 68%, Fe 27%"}, {"frequency_cm-1": 282, "symmetry": "Bu (⊥ b)", "relative_intensity": 29, "raman_active": false, "kinetic_energy": "F 57%, Fe 33%"}, {"frequency_cm-1": 336, "symmetry": "Bg", "relative_intensity": null, "raman_active": true, "kinetic_energy": "F 98%", "motion": "stretches Fe–F"}, {"frequency_cm-1": 337, "symmetry": "Ag", "relative_intensity": null, "raman_active": true, "kinetic_energy": "F 99%", "motion": "stretches Fe–F"}, {"frequency_cm-1": 345, "symmetry": "Bu (⊥ b)", "relative_intensity": 3, "raman_active": false, "kinetic_energy": "F 96%", "motion": "stretches Fe–F"}, {"frequency_cm-1": 347, "symmetry": "Au (∥ b)", "relative_intensity": 0, "raman_active": false, "kinetic_energy": "F 100%", "motion": "stretches Fe–F"}, {"frequency_cm-1": 399, "symmetry": "Bg", "relative_intensity": null, "raman_active": true, "kinetic_energy": "F 75%, Fe 19%", "motion": "stretches Fe–F"}, {"frequency_cm-1": 400, "symmetry": "Bu (⊥ b)", "relative_intensity": 66, "raman_active": false, "kinetic_energy": "F 77%, Fe 19%", "motion": "stretches Fe–F"}, {"frequency_cm-1": 403, "symmetry": "Au (∥ b)", "relative_intensity": 100, "raman_active": false, "kinetic_energy": "F 75%, Cu 17%", "motion": "stretches Cu–F"}, {"frequency_cm-1": 404, "symmetry": "Ag", "relative_intensity": null, "raman_active": true, "kinetic_energy": "F 75%, Cu 17%", "motion": "stretches Cu–F"}, {"frequency_cm-1": 434, "symmetry": "Ag", "relative_intensity": null, "raman_active": true, "kinetic_energy": "F 92%", "motion": "stretches Cu–F"}, {"frequency_cm-1": 435, "symmetry": "Au (∥ b)", "relative_intensity": 37, "raman_active": false, "kinetic_energy": "F 92%", "motion": "stretches Cu–F"}, {"frequency_cm-1": 436, "symmetry": "Bu (⊥ b)", "relative_intensity": 42, "raman_active": false, "kinetic_energy": "F 65%, Cu 26%", "motion": "stretches Cu–F"}, {"frequency_cm-1": 447, "symmetry": "Bg", "relative_intensity": null, "raman_active": true, "kinetic_energy": "F 69%, Cu 20%", "motion": "stretches Cu–F"}, {"frequency_cm-1": 463, "symmetry": "Ag", "relative_intensity": null, "raman_active": true, "kinetic_energy": "F 82%", "motion": "stretches Cu–F and Fe–F"}, {"frequency_cm-1": 468, "symmetry": "Au (∥ b)", "relative_intensity": 0, "raman_active": false, "kinetic_energy": "F 84%"}, {"frequency_cm-1": 493, "symmetry": "Bu (⊥ b)", "relative_intensity": 60, "raman_active": false, "kinetic_energy": "F 71%, Fe 28%", "motion": "stretches Fe–F"}, {"frequency_cm-1": 517, "symmetry": "Ag", "relative_intensity": null, "raman_active": true, "kinetic_energy": "F 89%", "motion": "stretches Fe–F"}, {"frequency_cm-1": 521, "symmetry": "Au (∥ b)", "relative_intensity": 24, "raman_active": false, "kinetic_energy": "F 88%", "motion": "stretches Fe–F"}, {"frequency_cm-1": 532, "symmetry": "Bg", "relative_intensity": null, "raman_active": true, "kinetic_energy": "F 64%, Fe 32%", "motion": "stretches Fe–F"}]}, "ground_state": {"method": "r²SCAN+U", "program": "dft", "energy_above_hull_meV_per_atom": 41, "magnetic_order": "antiferromagnetic"}, "notes_on_the_results": {"notes": ["The Born charges, as means over directions and each element's atoms, are 1.34 for Ag, 2.03 for Cu, 3.36 for Fe and −1.12 for F. A line's dipole needn't follow from the mean Born charges, since their principal values run from 1.44 to 2.47 for Cu and from −1.68 to −0.51 for F.", "The remaining notes are on the crystal's structure and ground state.", "The crystal's relaxation began in space group P-31c with 18 atoms in the primitive cell, and didn't keep that symmetry.", "The crystal has moments on Cu, which has no U, and in our tests on such compounds the gap in r²SCAN+U was typically a third of HSE06's."]}, "run_times": {"this_property": ["r²SCAN+U finite-difference Γ-point phonons with their ground state (36 atoms, 54 k-points, spin-polarised): 40 min on 16 vCPUs (Intel Xeon).", "r²SCAN+U single point with Berry-phase polarisation, 28 runs (36 atoms, 140 k-points, spin-polarised): 45 s to 4.3 min each on 16 vCPUs, summing to 67 min.", "HSE06 single point (36 atoms, 16 k-points, spin-polarised): 3.0 min on 16 vCPUs (Intel Xeon).", "HSE06 DFPT permittivity and Born charges with their ground state (36 atoms, 16 k-points, further k-points of its own for the field's response, spin-polarised): 43 min on 32 vCPUs (Intel Xeon).", "Together these used 52 vCPU-hours."]}}